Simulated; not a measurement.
{"formula": "K2Li2HfSe4", "space_group": "C2/m", "property": "band gap", "method": {"name": "HSE06, without phonons or spin–orbit coupling, but for the values that name the coupling", "program": "dft", "known_error": "In our tests on 150 semiconductors to which it gave 1 to 4 eV, HSE06 missed the measured gap by 0.3 eV on average, and was up to about 1 eV too narrow in ionic ones."}, "notes": ["The change that spin–orbit coupling makes to the gap is from HSE06 made self-consistent with it.", "In our tests on 16 gaps under 4 eV, HSE06 with the coupling was 0.2 eV narrower than measured on average, and it can be 1 eV narrower in an ionic crystal."], "structure": {"cell": {"a": 14.968, "b": 4.03, "c": 7.707, "beta": 110.32}, "sites": [["K", "4i", 0.138, 0, 0.5616], ["Li", "4i", 0.3189, 0, 0.016], ["Hf", "2a", 0, 0, 0], ["Se", "4i", 0.1901, 0, 0.174], ["Se", "4i", 0.4863, 0, 0.2294]], "relaxed_in": "r²SCAN", "starting_structure": "a calculated one from the Alexandria database"}, "values": {"band_gap_eV": 1.87, "gap_type": "direct", "valence_top_at": "Γ", "conduction_bottom_at": "Γ", "least_direct_gap_eV": 1.87, "band_gap_with_spin_orbit_eV": 1.78, "least_direct_gap_with_spin_orbit_eV": 1.78}, "ground_state": {"method": "r²SCAN", "program": "dft", "energy_above_hull_meV_per_atom": 0, "band_gap_eV": 1.41, "band_gap_with_spin_orbit_eV": 1.34, "magnetic_order": "none"}, "run_times": {"this_property": ["HSE06 single point with band energies (9 atoms, 80 k-points, bands at 3 k-points): 45 s on 16 vCPUs (Intel Xeon).", "HSE06 single point (9 atoms, 16 k-points): 12 s on 16 vCPUs (Intel Xeon).", "HSE06+SOC single point (9 atoms, 16 k-points): 55 s on 16 vCPUs (Intel Xeon).", "Together these used 30 vCPU-minutes."]}}